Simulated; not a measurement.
{"what": "The least recoil energy that knocks Hf off a surface, as in sputtering and in the ion step of plasma atomic layer etching", "surface": "bare monoclinic HfO₂(-111), then modified (added HF: 1 in the cell, or 0.8 per nm²)", "kick": "It's given to the Hf atom, along the outward normal.", "series": "Other records change the material, its ending, the modifier, its coverage, the kicked atoms or the angle.", "method": "Born–Oppenheimer molecular dynamics in plane-wave PAW DFT, with r²SCAN in VASP, a cutoff of 400 eV and no dipole correction. It has Γ alone, Gaussian smearing of 0.08 eV, whose free energy it follows, and the PAW files F, H, Hf_pv and O.", "search": "The kicked atoms are given one common velocity, and the rest start still, at 0 K. Velocity Verlet moves them on VASP's forces, with no thermostat and a time step that keeps each move under about 0.1 Å. As bonds stretch, the electrons are solved again from spin-polarised starts, and a lower state is taken. A trial near the threshold then goes back to about where that state became the lower. The energy that it still gains is added to the outward motion of the kicked atoms and their ligands. A trial ends once the leading atom has turned back, or has come clear, with whatever it carries, by 2.5 Å more than the covalent radii's sum and at least 4 Å, or by 0.8 Å less once it's over the whole slab and pulled by under 0.2 eV/Å. One that does neither in 1.6 ps or 700 steps, or that nears the slab's next image, counts as not leaving. One that is clear counts as leaving if it has energy to spare. That is its kinetic energy along the normal, less the binding that remains and the numerical drift of the total energy, of which a hot molecule, or one with atoms that weren't kicked, is charged only its rise's share. The binding comes from the slab and the fragment calculated apart, each neutral and as it stands. Kicks are tried until one that takes it off and one that doesn't lie within 6%. That assumes that a stronger kick never does less, which can fail where the atom runs into others or can take them with it. Where that seemed likely, a weaker kick was tried too.", "limits": "This is one site and one direction, and counts only the first flight. What leaves is taken to be neutral, and the electrons stay in their lowest state that was found. Their total spin is free to change, which a real flight may be too quick for, and would then cost more. There are no vibrations, which would spread the threshold, and no spin–orbit coupling, which would lower it for a heavy open-shell atom. It isn't the ion energy at which sputtering begins, since an ion passes on only part of its energy, and that has to be turned outwards.", "check_against_measurements": "Three thresholds in r²SCAN were checked against electron-beam damage. A threshold's largest part is the energy to free an atom, which was checked by 24 elements' cohesive energies, without zero-point or spin–orbit terms. In r²SCAN those are a mean of 0.36 eV (6%) off, and the differences between elements 0.51 eV (25%), of which 94% have the right sign. The three thresholds meet the marks that were set beforehand, and those differences miss theirs, of 20%. Neither check has a surface of this sort, so it's unchecked.", "slab": "Hf₃₆FHO₇₂, over 131 Å². The slab was cut from the bulk crystal, with 3 trilayers, of which the lowest is held. Its back is bare and relaxed. The modified layer is the lowest, in r²SCAN+rVV10 in our DFT code, of those that learned potentials proposed after 4,679 trial structures. A plasma leaves a layer that is less ordered, and often thicker. Its lattice is r²SCAN+rVV10's, from our DFT code. Its free atoms were relaxed in r²SCAN in VASP, to a largest force of 0.04 eV/Å.", "threshold_in_r²SCAN": {"eV": 24.2, "between_eV": [24.04, 25.3], "found": "where the spare energy vanishes, by interpolation", "the_Hf_leaves_just_above_it_as": "HfFO(OH)"}, "the_kicked_atoms": {"about": "In r²SCAN, before the kick. Bonds are judged by distance, up to 1.25 times the covalent radii's sum, but none is counted between a compound's cations, and only one for an H on a non-metal. Bader's charges scatter by about 0.1 e between like atoms.", "kicked_mass_Da": 178.5, "depth_of_the_Hf_under_the_highest_atom_Å": 1.71, "bonds_to_the_rest_Å": {"Hf–O": [2.08, 2.08, 2.15, 2.19, 2.19, 2.35], "Hf–F": [2.15]}, "in_the_way": "Going straight, a kicked Hf would pass 1.99 Å from O 105. They're 2.35 Å apart at rest, and their covalent radii sum to 2.41. That atom is carried off too.", "Bader_charges_e": {"the_kicked_Hf": 2.69, "mean_of_the_atoms_that_hold_it": {"F": -0.76, "O": -1.3}}, "the_slab's_gap_on_these_k_points_eV": 4.59}, "frozen_removal_energy": {"about": "The energy to take the kicked atoms far away with every atom frozen, theirs and the slab's, as single points on the r²SCAN structure. The slab and the free atoms are each neutral, and each the lowest that a few starting spins led to. The other methods start from r²SCAN's electronic states, and only rVV10 has long-range dispersion. Nothing relaxes, so it's more than a desorption energy.", "eV": {"r²SCAN": 26.09, "r²SCAN+rVV10": 26.42, "PBEsol": 25.88, "RPBE": 23.49, "HSE06": 26.31}, "the_methods": "agree that it costs energy", "spread_eV": 2.93, "spread_%_of_r²SCAN's": 11.2, "moments_in_r²SCAN_μB": {"free Hf": 2, "the slab that is left": 4.0}}, "trials_in_r²SCAN": [{"kick_eV": 24.04, "outcome": "HfFO(OH) comes clear, but would fall back", "after_fs": 407, "steps_calculated": 371, "highest_rise_Å": 5.83, "binding_that_remains_eV": 0.32, "spare_eV": -0.22, "drift_of_the_total_energy_%_of_the_kick": 3.9}, {"kick_eV": 25.3, "outcome": "HfFO(OH) leaves", "after_fs": 275, "steps_calculated": 243, "highest_rise_Å": 5.88, "kinetic_energy_along_the_normal_eV": 1.67, "binding_that_remains_eV": -0.03, "spare_eV": 1.52, "drift_of_the_total_energy_%_of_the_kick": 2.6}, {"kick_eV": 25.54, "outcome": "HfFO(OH) leaves", "after_fs": 269, "steps_calculated": 241, "highest_rise_Å": 5.95, "kinetic_energy_along_the_normal_eV": 1.9, "binding_that_remains_eV": -0.09, "spare_eV": 1.8, "drift_of_the_total_energy_%_of_the_kick": 2.7}, {"kick_eV": 36.83, "outcome": "HfFO(OH) leaves", "after_fs": 119, "steps_calculated": 110, "highest_rise_Å": 4.97, "kinetic_energy_along_the_normal_eV": 13.91, "binding_that_remains_eV": 0.21, "spare_eV": 13.54, "drift_of_the_total_energy_%_of_the_kick": 0.9}], "the_slowest_flight_that_left": {"about": "In r²SCAN, after the kick of 25.3 eV. The rise, the kinetic energy and the pull are along the normal, for the centre of mass of the kicked atoms with any ligands that hung on them, less any that have broken away. Their moment is that within the PAW spheres, which hold only part of it.", "columns": ["fs", "rise_Å", "kinetic_energy_eV", "the_cell's_potential_energy_eV", "pull_back_eV_per_Å", "moment_μB"], "rows": [[10.3, 0.53, 23.37, 1.86, 6.38, 0.0], [20.8, 1.04, 19.57, 4.79, 7.98, 0.0], [32.8, 1.56, 15.39, 7.25, 8.16, 0.0], [44.8, 2.02, 11.5, 10.04, 8.92, 0.0], [61.3, 2.53, 6.88, 12.55, 8.53, 0.0], [81.92, 3.0, 3.34, 13.09, 6.28, 0.0], [113.43, 3.51, 2.03, 14.44, 0.25, 0.0], [146.25, 4.02, 1.93, 16.35, 2.16, 0.0], [177.22, 4.51, 3.21, 16.5, -2.78, 0.0], [206.95, 5.02, 1.77, 16.08, 0.3, 0.0], [241.94, 5.5, 1.62, 18.55, -3.01, 0.0]], "hardest_pull_eV_per_Å": 9.1, "at_a_rise_of_Å": 2.22, "as_HfFO(OH)_comes_clear": {"angle_from_the_normal_deg": 39, "kinetic_energy_of_its_sideways_motion_eV": 1.07, "kinetic_energy_of_its_rotation_and_vibration_eV": 3.1, "kinetic_energy_of_the_slab_eV": 3.13, "largest_move_of_an_atom_of_the_slab_Å": 2.79}}, "least_energy_of_a_particle_that_could_give_the_kick": {"about": "By the kinematics of one elastic head-on collision, from the r²SCAN threshold. They hold only for one direct hit from behind the atom, as by an electron that has crossed a thin foil, and aren't thresholds for a plasma's ions.", "an_ion_eV": {"He": 282.0, "Ne": 66.3, "Ar": 40.5, "Kr": 27.8, "Xe": 24.8}, "an_electron_keV": 997.0}, "tests_of_the_method": {"The frozen removal energy in r²SCAN on a shifted 2×2 mesh": {"eV": 26.11, "difference_eV": 0.02, "difference_%": 0.1}}, "structure": {"about": "In Å, with atoms counted from 0.", "cell": [[11.87, 0.0, 0.0], [-4.945, 11.033, 0.0], [0.0, 0.0, 23.6]], "symbols": ["O", "O", "O", "O", "O", "O", "O", "O", "O", "Hf", "Hf", "Hf", "O", "O", "O", "Hf", "Hf", "Hf", "Hf", "Hf", "Hf", "O", "O", "O", "Hf", "Hf", "Hf", "O", "O", "O", "O", "O", "O", "O", "O", "O", "O", "O", "O", "O", "O", "O", "O", "O", "O", "Hf", "Hf", "Hf", "O", "O", "O", "Hf", "Hf", "Hf", "Hf", "Hf", "Hf", "O", "O", "O", "Hf", "Hf", "Hf", "O", "O", "O", "O", "O", "O", "O", "O", "O", "O", "O", "O", "O", "O", "O", "O", "O", "O", "Hf", "Hf", "Hf", "O", "O", "O", "Hf", "Hf", "Hf", "Hf", "Hf", "Hf", "O", "O", "O", "Hf", "Hf", "Hf", "O", "O", "O", "O", "O", "O", "O", "O", "O", "H", "F"], "positions": [[-3.286, 10.529, 2.0], [2.319, 6.852, 2.0], [7.924, 3.174, 2.0], [4.985, 4.093, 2.448], [10.59, 0.416, 2.448], [-0.62, 7.771, 2.448], [4.385, 0.5, 2.553], [5.045, 7.855, 2.553], [-1.22, 4.177, 2.553], [-1.768, 9.662, 2.904], [3.837, 5.984, 2.904], [9.442, 2.306, 2.904], [2.559, 4.306, 2.949], [8.164, 0.628, 2.949], [-3.046, 7.983, 2.949], [3.79, 2.556, 3.16], [4.451, 9.911, 3.16], [-1.815, 6.234, 3.16], [0.645, 3.773, 3.445], [6.25, 0.095, 3.445], [6.91, 7.45, 3.445], [1.771, 1.988, 3.136], [2.431, 9.343, 3.136], [8.036, 5.665, 3.136], [0.579, 0.316, 3.425], [1.239, 7.671, 3.425], [6.844, 3.994, 3.425], [5.826, 2.098, 3.943], [6.486, 9.454, 3.943], [0.221, 5.776, 3.943], [0.09, 9.564, 4.154], [5.695, 5.886, 4.154], [-0.571, 2.208, 4.154], [-2.697, 10.416, 4.492], [2.908, 6.738, 4.492], [8.513, 3.06, 4.492], [3.738, 2.892, 5.123], [4.391, 10.256, 5.128], [-1.863, 6.569, 5.122], [1.034, 3.852, 5.495], [6.641, 0.178, 5.498], [7.296, 7.54, 5.487], [0.234, 0.278, 5.73], [0.893, 7.626, 5.729], [6.481, 3.94, 5.727], [5.506, 2.02, 6.038], [6.136, 9.392, 6.014], [-0.117, 5.697, 6.022], [4.222, 0.426, 6.181], [4.875, 7.788, 6.181], [-1.386, 4.107, 6.204], [0.379, 9.6, 6.269], [5.979, 5.924, 6.259], [-0.311, 2.257, 6.304], [-2.659, 10.883, 6.465], [2.94, 7.227, 6.497], [8.522, 3.522, 6.485], [-1.563, 9.03, 6.569], [4.045, 5.349, 6.58], [9.639, 1.672, 6.546], [2.779, 3.767, 6.714], [8.36, 0.105, 6.773], [-2.837, 7.437, 6.718], [1.761, 1.831, 7.054], [2.428, 9.198, 7.051], [8.027, 5.517, 7.013], [1.616, 5.599, 7.263], [7.229, 1.93, 7.288], [-3.981, 9.289, 7.253], [4.475, 2.843, 7.616], [5.177, 10.246, 7.616], [-1.077, 6.573, 7.615], [0.411, 10.094, 8.274], [6.027, 6.456, 8.247], [-0.254, 2.696, 8.335], [-2.373, 10.953, 8.58], [3.221, 7.233, 8.604], [8.889, 3.573, 8.56], [2.417, 3.676, 8.807], [8.017, 0.018, 8.861], [-3.163, 7.376, 8.79], [1.474, 1.724, 9.193], [2.098, 9.148, 9.334], [7.667, 5.477, 9.282], [0.292, 0.115, 9.66], [0.892, 7.46, 9.616], [6.444, 3.831, 9.374], [1.982, 5.666, 9.309], [7.667, 2.06, 9.477], [-3.572, 9.362, 9.299], [4.477, 3.24, 9.565], [5.174, 10.543, 9.572], [-1.113, 6.913, 9.57], [5.72, 1.527, 9.91], [6.407, 8.805, 9.817], [0.079, 5.105, 9.851], [-0.485, 10.848, 9.861], [5.081, 7.147, 9.84], [-1.391, 3.48, 9.889], [-1.711, 8.981, 10.177], [3.868, 5.269, 10.183], [9.732, 1.47, 9.964], [3.251, 1.689, 10.267], [3.954, 9.01, 10.292], [-2.331, 5.425, 10.236], [-3.344, 3.121, 11.139], [1.005, 9.961, 10.756], [6.584, 6.228, 10.735], [-3.778, 3.851, 11.603], [0.359, 2.604, 10.791]], "held_atoms": [0, 1, 2, 3, 4, 5, 6, 7, 8, 9, 10, 11, 12, 13, 14, 15, 16, 17, 18, 19, 20, 21, 22, 23, 24, 25, 26, 27, 28, 29, 30, 31, 32, 33, 34, 35], "kicked_atoms": [98], "direction_of_the_kick": [0, 0, 1], "moves_of_over_0.2_Å_by_the_end_of_the_trial_at_25.3_eV": {"O 50": [0.12, -0.12, 0.18], "Hf 56": [0.01, -0.06, 0.32], "O 68": [0.17, -0.13, 0.05], "O 70": [0.23, -0.05, -0.07], "O 73": [-0.2, -0.31, 0.11], "O 74": [0.09, -0.77, 0.08], "O 77": [-0.31, 0.13, 0.35], "O 79": [0.5, 0.17, 0.17], "O 80": [0.24, -0.09, 0.17], "Hf 81": [0.07, -0.25, -0.14], "Hf 82": [0.29, 0.36, 0.13], "O 84": [0.2, -0.21, 0.4], "O 85": [0.31, 0.29, -0.17], "O 86": [-0.19, 0.08, 0.63], "Hf 88": [-0.22, 0.24, 0.85], "Hf 89": [0.14, -0.16, 0.16], "Hf 90": [-0.15, -0.03, 0.19], "Hf 91": [0.34, -0.15, -0.1], "Hf 92": [0.41, 0.27, -0.12], "O 93": [-0.16, 0.01, 0.18], "O 94": [0.07, -0.15, -0.28], "O 95": [-0.01, 0.44, 0.28], "Hf 96": [0.14, 0.01, 0.16], "Hf 97": [-0.12, -0.18, 0.15], "Hf 98": [-1.84, 0.28, 5.88], "O 99": [0.18, 0.0, 0.11], "O 100": [-0.17, 0.02, 0.11], "O 101": [-1.72, 0.41, 2.15], "O 104": [-1.06, -0.56, 4.19], "O 105": [-1.57, 0.82, 5.71], "O 106": [0.23, 0.1, 0.14], "H 108": [-1.84, 0.54, 4.69], "F 109": [-3.75, -0.51, 4.5]}}, "run_times": ["r²SCAN relaxation in VASP (110 atoms): 547 s on 32 vCPUs (Intel Xeon).", "single point in VASP (r²SCAN), 8 runs (105 to 110 atoms): 126 to 1,794 s each on 32 vCPUs (AMD EPYC, Intel Xeon).", "single points of a free atom or molecule in VASP, in several spin states (r²SCAN), 5 runs (1 to 5 atoms): 155 to 712 s each on 16 vCPUs (AMD EPYC, Intel Xeon).", "a leg of a r²SCAN trajectory in VASP, 15 runs (110 atoms): 1,012 to 5,240 s each on 32 vCPUs (AMD EPYC, Intel Xeon).", "single points in VASP (r²SCAN, r²SCAN+rVV10, PBEsol, RPBE), 2 runs (109 to 110 atoms): 265 to 898 s each on 32 vCPUs (AMD EPYC, Intel Xeon).", "single points of a free atom or molecule in VASP, in several spin states (r²SCAN, r²SCAN+rVV10, PBEsol, RPBE) (1 atoms): 642 s on 16 vCPUs (AMD EPYC).", "r²SCAN single point in VASP, with Bader's charges by critic2 (110 atoms): 172 s on 32 vCPUs (AMD EPYC).", "single points in VASP (r²SCAN, HSE06), 2 runs (109 to 110 atoms): 1,198 to 4,096 s each on 32 vCPUs (AMD EPYC, Intel Xeon).", "single points of a free atom or molecule in VASP, in several spin states (r²SCAN, HSE06) (1 atoms): 798 s on 16 vCPUs (Intel Xeon)."]}